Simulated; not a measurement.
{"formula": "SrNi2(AsO4)2·2H2O", "space_group": "C2/m", "property": "altermagnetism and spin splitting", "method": {"name": "r²SCAN+U (U = 2.4 eV on Ni)", "program": "dft", "known_error": "Its classing of a given order agreed with a second analysis for all 137 antiferromagnets in our tests, so it is as sure as the calculated order and structure."}, "notes": ["The remaining notes are on the crystal's structure and ground state.", "In our tests on oxides of divalent Mn or Ni, the gap in r²SCAN with a U was mostly too narrow, by up to 1.8 eV.", "r²SCAN+U can choose the wrong magnetic order, or give one to a crystal that really has none."], "structure": {"cell": {"a": 9.218, "b": 6.164, "c": 7.544, "beta": 114.37}, "sites": [["Sr", "2a", 0, 0, 0], ["Ni", "4f", 0.25, 0.25, 0.5], ["H", "4i", 0.0779, 0, 0.6312], ["H", "4i", 0.2502, 0, 0.7855], ["As", "4i", 0.416, 0, 0.2248], ["O", "4i", 0.1848, 0, 0.6363], ["O", "4i", 0.2832, 0, 0.9928], ["O", "4i", 0.2992, 0, 0.3525], ["O", "8j", 0.029, 0.2721, 0.2738]], "relaxed_in": "r²SCAN+U (U = 2.4 eV on Ni)", "starting_structure": "a calculated one from the Open Quantum Materials Database"}, "values": {"is_altermagnet": false, "largest_spin_moment_within_a_sphere_μB": 1.72, "best_other_order_less_best_altermagnet_meV_per_magnetic_atom": -3.5}, "ground_state": {"method": "r²SCAN+U", "program": "dft", "energy_above_hull_meV_per_atom": 0, "magnetic_order": "antiferromagnetic"}, "notes_on_the_results": {"notes": ["In the calculated order, spins are parallel out to 3.08 Å, and opposed in all of the Ni–Ni pairs at 4.61 Å and in all at 5.54 Å. The real crystal's pattern can be another.", "It isn't an altermagnet, since a translation takes one spin's atoms to the other's, which makes the two spins' bands the same at every k-point. Of the orders that were searched, the best altermagnet lies 3.5 meV per Ni higher. That compares the best order of each sort on the structure and k-points of the search's rougher runs, and so leaves out what each gains by relaxing."]}}